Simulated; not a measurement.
{"formula": "AgReO4", "space_group": "I4_1/a", "property": "elastic stiffness", "method": {"name": "r²SCAN, from the stresses under strains of about 1% with the atoms relaxed, at 0 K", "program": "dft", "known_error": "In our tests of r²SCAN on semiconductors and insulators without moments, the bulk modulus was typically 6% from the measured one (167 crystals), and the shear modulus 4%, mostly too high (57)."}, "notes": ["The constants are the independent ones, in Voigt's notation, with x along a and y in the plane of a and b.", "The first three moduli are a polycrystal's, as Hill's means of Reuss's and Voigt's bounds, and they give the sound speeds and the Debye temperature. The hydrostatic bulk modulus is a single crystal's, in the limit of zero pressure. The minimum conductivity is Cahill's estimate of what vibrations alone would carry in the same solid fully disordered, at high temperature, and isn't the crystal's.", "An elastically stable crystal can still have unstable vibrations.", "The values leave out spin–orbit coupling.", "The remaining notes are on the crystal's structure and ground state.", "r²SCAN puts Cu's and Ag's filled d levels too high, so such a compound's gap is typically 0.8 to 1.5 eV too narrow, and can close."], "structure": {"origin_choice": 2, "cell": {"a": 5.366, "c": 11.583}, "sites": [["Ag", "4a", 0, 0.25, 0.125], ["Re", "4b", 0, 0.25, 0.625], ["O", "16f", 0.1361, 0.02, 0.7097]], "relaxed_in": "r²SCAN", "starting_structure": "a measured one from the Crystallography Open Database"}, "values": {"bulk_modulus_GPa": 48.4, "shear_modulus_GPa": 12.9, "young_modulus_GPa": 35.6, "poisson_ratio": 0.38, "elastically_stable": true, "elastic_constants_GPa": {"C11": 67.3, "C12": 31.8, "C13": 42.9, "C33": 68.3, "C44": 12.2, "C66": 12.8, "C16": 0.7}, "density_g_per_cm3": 7.13, "hydrostatic_bulk_modulus_GPa": 48.1, "bulk_modulus_bounds_GPa": [48.1, 48.7], "shear_modulus_bounds_GPa": [12.7, 13.1], "universal_anisotropy_index": 0.17, "bulk_over_shear_modulus": 3.74, "young_moduli_along_x_y_z_GPa": [39.7, 39.7, 31.2], "linear_compressibilities_along_x_y_z_per_TPa": [8.23, 8.23, 4.31], "longitudinal_sound_speed_km_per_s": 3.03, "transverse_sound_speed_km_per_s": 1.35, "mean_sound_speed_km_per_s": 1.52, "debye_temperature_K": 188, "minimum_lattice_thermal_conductivity_W_per_m_K": 0.55}, "measured": ["Measured: bulk modulus 31 GPa.", "Measured: density 7.05 g/cm³ (298 K).", "Measured: density 6.933 g/cm³."], "ground_state": {"method": "r²SCAN", "program": "dft", "energy_above_hull_meV_per_atom": 0, "magnetic_order": "none"}, "run_times": {"this_property": ["r²SCAN relaxation in a fixed cell for the elastic constants, 5 runs (12 atoms, 128 k-points): from 7 s (1 step) to 23 s (5 steps) on 16 vCPUs (AMD EPYC), summing to 72 s."]}}